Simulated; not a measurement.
{"formula": "ErZn12", "space_group": "I4/mmm", "property": "electron–phonon coupling and superconductivity", "method": {"name": "Harmonic phonons and their coupling to the electrons by linear response in r²SCAN, without spin–orbit coupling, and then the isotropic Eliashberg equations, with an assumed μ* of 0.13, the conventional value (arXiv:cond-mat/9604124), which we take at the phonons' root mean square energy", "program": "our DFT code", "known_error": "In our tests on 39 superconductors it gave 0.3 to 5.5 times the measured transition temperature, and typically 1.3 times, on 20 its λ was typically 1.5 times the value inferred from experiment, and a few metals that hardly superconduct, or don't, got transitions of up to 12 K, but no crystal in those tests has 4f moments."}, "notes": ["The mesh of phonons stands for a supercell 15 Å wide. The electrons' smearing of 0.4 eV, with which the phonons were calculated, can hide a weak charge-density wave. For the sums over the Fermi surface, the phonons and their coupling were interpolated onto a much denser mesh.", "The 4f moments of Er, which would break the pairs and could remove any transition, are left out.", "A transition temperature of zero means that none was found down to 0.1 K.", "The remaining notes are on the crystal's structure and ground state.", "Er is calculated as trivalent, with its 4f electrons held in the core, so their moment and levels are left out. Its PAW file is pslibrary's, regenerated with an added f projector that was set by agreement with VASP."], "caution": "Some of these results are doubtful; see the notes after them.", "values": {"electron_phonon_coupling_lambda": 0.29, "lambda_by_the_element_that_moves": {"Er": 0.03, "Zn": 0.26}, "three_lowest_branches_share_of_lambda_percent": 20, "most_strongly_coupled_share_of_the_zone_that_gives_half_of_lambda_percent": 45, "superconducting_temperature_without_4f_moments_K": 0.0, "superconducting_temperature_at_other_mu_star_without_4f_moments_K": {"0.10": 0, "0.16": 0}, "superconducting_temperature_anisotropic_without_4f_moments_K": 0.0, "sommerfeld_coefficient_with_phonon_enhancement_mJ_per_K2_per_mol_of_formula_units": 6.7, "states_of_both_spins_at_fermi_level_per_eV_per_atom": 0.17, "plasma_energy_eV": 5.9, "root_mean_square_fermi_speed_1e6_m_per_s": 1.09, "coupling_weighted_logarithmic_mean_phonon_energy_meV": 12, "coupling_weighted_root_mean_square_phonon_energy_meV": 15, "lambda_times_mean_square_phonon_energy_meV2": 65, "phonon_energy_below_which_half_of_lambda_lies_meV": 12, "highest_phonon_energy_meV": 36}, "structure": {"cell": {"a": 8.725, "c": 5.112}, "sites": [["Er", "2a", 0, 0, 0], ["Zn", "8f", 0.25, 0.25, 0.25], ["Zn", "8i", 0.354, 0, 0], ["Zn", "8j", 0.2831, 0.5, 0]], "relaxed_in": "r²SCAN", "starting_structure": "a measured one from the Crystallography Open Database"}, "ground_state": {"method": "r²SCAN", "program": "our DFT code", "energy_above_hull_meV_per_atom": 0, "magnetic_order_without_4f_moments": "none"}, "notes_on_the_results": {"notes": ["With an eighth of the points on the mesh for the Fermi surface, λ comes out within 1%. The full mesh's density of states is within 3% of the converged one. The phonons' own mesh wasn't refined. The phonons were calculated directly at none of the wavevectors that would double the primitive cell, so an instability there could be missed."]}, "run_times": {"this_property": ["Our DFT code, r²SCAN single point, 2 runs (13 atoms): 6 s (45 k-points) and 23 s (500 k-points) on 4 vCPUs.", "Our DFT code, r²SCAN relaxation, 2 runs (13 atoms, 5 steps): 9 s (180 k-points) and 13 s (500 k-points) on 16 vCPUs (AMD EPYC).", "Our DFT code, r²SCAN DFPT electron–phonon coupling with its ground state, Boltzmann resistivity and Eliashberg equations (13 atoms, 6×6×6 k-mesh, 3×3×3 q-mesh, 16×16×16 fine k- and q-mesh): 28 min on 60 vCPUs (Intel Xeon).", "Together these used 28 vCPU-hours."]}}